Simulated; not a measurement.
{"formula": "CdPdCl4", "space_group": "P2_1/c", "property": "band gap", "method": {"name": "HSE06, without phonons or spin–orbit coupling, but for the values that name the coupling", "program": "dft", "known_error": "We have no test on such crystals, and in our tests on nine compounds of Pd, Pt or Ir without moments, none an oxide, fluoride or chloride, HSE06 missed the measured gap by 0.3 eV on average, either way."}, "notes": ["HSE06's band edges were sought on its k-mesh, at points where the ground state's bands lie at or near their edges, and where its own levels pointed to a narrower gap. So a place that symmetry doesn't fix is usually taken from those bands, and is only rough.", "Coordinates of k are in the reciprocal axes of the conventional cell."], "structure": {"cell": {"a": 6.295, "b": 3.901, "c": 12.638, "beta": 115.8}, "sites": [["Cd", "2a", 0, 0, 0], ["Pd", "2d", 0.5, 0, 0.5], ["Cl", "4e", 0.2015, 0.1589, 0.867], ["Cl", "4e", 0.3062, 0.503, 0.1198]], "relaxed_in": "r²SCAN+rVV10", "starting_structure": "a calculated one from the Alexandria database"}, "values": {"band_gap_eV": 2.44, "gap_type": "indirect", "valence_top_at": "near k = (0.5, 0.46, 0)", "conduction_bottom_at": "zone-boundary point k = (0.5, 0, 0)", "least_direct_gap_eV": 2.7, "least_direct_gap_at": "zone-boundary point k = (0.5, 0, 0)", "band_gap_with_spin_orbit_eV": 2.42}, "ground_state": {"method": "r²SCAN+rVV10", "program": "dft", "energy_above_hull_meV_per_atom": 38, "band_gap_eV": 1.07, "magnetic_order": "none"}, "notes_on_the_results": {"notes": ["The gap with spin–orbit coupling is HSE06's, less the 0.02 eV that the coupling takes from the gap in r²SCAN on this structure."]}, "run_times": {"this_property": ["HSE06 single point with band energies (12 atoms, 70 k-points, bands at 8 k-points): 57 s on 16 vCPUs (Intel Xeon).", "r²SCAN single point, 2 runs (12 atoms): 10 s (36 k-points) and 23 s (144 k-points) on 4 vCPUs (Intel Xeon).", "r²SCAN single point with band energies, 2 runs (12 atoms, 36 k-points): 6 s (bands at 59 k-points) and 7 s (bands at 83 k-points) on 16 vCPUs (AMD EPYC).", "r²SCAN single point with band energies (12 atoms, 36 k-points, bands at 47 k-points): 22 s on 4 vCPUs (Intel Xeon).", "r²SCAN+SOC single point with band energies (12 atoms, 36 k-points, with a search for the band edges over many further k-points): 28 s on 16 vCPUs (Intel Xeon).", "Together these used 30 vCPU-minutes.", "Of these, the runs added for a study of the band edges with spin–orbit coupling (methods run: r²SCAN, r²SCAN+SOC) used 15 vCPU-minutes.", "A calculation may also rest on runs that weren't added for it."]}}